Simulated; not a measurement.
{"formula": "UMnAl2", "space_group": "Cmcm", "property": "Bader charges", "method": {"name": "r²SCAN, with Bader's analysis of the density", "program": "our DFT code", "known_error": "In our tests on over 100 crystals, our DFT code's and VASP's mean charges of an element differed by 0.01 e in the median, and by about 0.3 e at most, in perchlorates, where our DFT code's match a calculation with all the electrons."}, "notes": ["A Bader charge is not an oxidation state: in a salt it's usually smaller, and in an alloy it also counts how the atoms share the space.", "Our own script averages the atoms' charges, and gives any maximum of the density on a bond between two like atoms of a non-metal or metalloid to those atoms.", "Electrons between the atoms, as in an electride, count as an atom's unless the density has a maximum there.", "The values leave out spin–orbit coupling.", "The remaining notes are on the crystal's structure and ground state.", "A partly filled 5f shell has several states in r²SCAN, and a calculation can end in one that is up to 0.1 eV per atom above the lowest, with another gap and another ranking of the magnetic orders. In our tests, r²SCAN's volumes for metals with moments on uranium ran from 4% too small to 7% too large.", "DFT can miss strong correlation in the 5f bands of uranium, so the real states at the Fermi level may be quite different.", "r²SCAN can give a metal moments that are too large, or that the real one lacks, and can choose the wrong order."], "caution": "The crystal's structure or ground state is in some doubt; see the notes after the results.", "values": {"mean_charges_e": {"U": 0.73, "Mn": -1.7, "Al": 0.48}, "mean_basin_volumes_Å3": {"U": 22.1, "Mn": 19.6, "Al": 13.5}}, "structure": {"cell": {"a": 4.364, "b": 8.994, "c": 7.011}, "sites": [["U", "4c", 0, 0.0533, 0.25], ["Mn", "4c", 0, 0.8293, 0.25], ["Al", "8f", 0, 0.3488, 0.0505]], "relaxed_in": "r²SCAN", "starting_structure": "a calculated one from the Open Quantum Materials Database"}, "ground_state": {"method": "r²SCAN", "program": "our DFT code", "energy_above_hull_meV_per_atom": 0, "magnetic_order": "ferrimagnetic"}, "notes_on_the_results": {"notes": ["The remaining notes are on the crystal's structure and ground state.", "The ground state's moments on uranium are the spins alone, without the orbital moments that spin–orbit coupling brings. The real moments on uranium, and their order, may be quite different, and in many such metals they vanish."]}, "run_times": {"this_property": ["Our DFT code, r²SCAN single point with Bader charges (8 atoms, 847 k-points, spin-polarised): 1.9 min on 16 vCPUs (Intel Xeon)."]}}